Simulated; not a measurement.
{"formula": "KMgPO4", "space_group": "P2_1/c", "property": "band gap", "method": {"name": "HSE06, without phonons or spin–orbit coupling, but for the values that name the coupling", "program": "dft"}, "notes": ["Coordinates of k are in the reciprocal axes of the conventional cell."], "structure": {"cell": {"a": 8.529, "b": 5.085, "c": 19.059, "beta": 91.8}, "sites": [["K", "4e", 0.0052, 0.2127, 0.0932], ["K", "4e", 0.4776, 0.7224, 0.3396], ["Mg", "4e", 0.1574, 0.225, 0.7672], ["Mg", "4e", 0.3177, 0.7248, 0.5288], ["P", "4e", 0.2041, 0.7039, 0.1873], ["P", "4e", 0.2968, 0.2463, 0.4353], ["O", "4e", 0.0484, 0.5925, 0.2173], ["O", "4e", 0.1971, 0.6618, 0.1074], ["O", "4e", 0.22, 0.174, 0.8647], ["O", "4e", 0.2187, 0.0999, 0.9948], ["O", "4e", 0.2251, 0.5025, 0.7032], ["O", "4e", 0.2786, 0.5517, 0.9472], ["O", "4e", 0.3294, 0.5348, 0.225], ["O", "4e", 0.4721, 0.1822, 0.9346]], "relaxed_in": "r²SCAN", "starting_structure": "a calculated one from the Materials Project"}, "values": {"band_gap_eV": 6.5, "gap_type": "indirect", "valence_top_at": "zone-boundary point k = (0, 0.5, 0)", "conduction_bottom_at": "Γ", "least_direct_gap_eV": 6.55, "least_direct_gap_at": "Γ", "band_gap_with_spin_orbit_eV": 6.5}, "ground_state": {"method": "r²SCAN", "program": "dft", "energy_above_hull_meV_per_atom": 0, "band_gap_eV": 5.38, "magnetic_order": "none"}, "notes_on_the_results": {"notes": ["Spin–orbit coupling doesn't change the gap in r²SCAN on this structure, and so is taken not to change HSE06's."], "on_the_method": {"known_error": "In our tests on 19 crystals other than halides to which it gave over 6 eV, HSE06 missed the measured gap, mostly an edge of absorption, by 0.65 eV on average, and was usually too narrow."}}, "run_times": {"this_property": ["HSE06 single point with band energies (56 atoms, 8 k-points, bands at 4 k-points): 43 s on 32 vCPUs (AMD EPYC).", "r²SCAN+SOC single point with band energies (56 atoms, 12 k-points, with a search for the band edges over many further k-points): 50 s on 16 vCPUs (AMD EPYC).", "Together these used 36 vCPU-minutes.", "Of these, the runs added for a study of the band edges with spin–orbit coupling (methods run: r²SCAN+SOC) used 13 vCPU-minutes.", "A calculation may also rest on runs that weren't added for it."]}}